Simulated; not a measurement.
{"formula": "Rb2BaUSe4", "space_group": "P2/m", "property": "band gap", "method": {"name": "HSE06, without phonons or spin–orbit coupling", "program": "dft", "known_error": "We have no test on such magnets, and in our tests on four magnetic dioxides of actinides HSE06 missed the measured gap by 0.3 eV on average."}, "notes": ["The least direct gap is taken within one spin.", "HSE06 with spin–orbit coupling isn't set up here for magnets.", "Spin–orbit coupling, which is left out, splits a partly filled f shell, and may change this gap markedly.", "Coordinates of k are in the reciprocal axes of the conventional cell.", "The remaining notes are on the crystal's structure and ground state.", "A partly filled 5f shell has several states in r²SCAN, and a calculation can end in one that is up to 0.1 eV per atom above the lowest, with another gap and another ranking of the magnetic orders.", "The ground state's moments on uranium are the spins alone, without the orbital moments that spin–orbit coupling brings. The real moments on uranium, and their order, may be quite different, or they may vanish.", "r²SCAN puts the filled 5f levels of uranium too high and the empty ones too low, so the real gap may be much wider than r²SCAN's.", "r²SCAN+rVV10 can choose the wrong magnetic order, or give one to a crystal that really has none."], "caution": "The crystal's structure or ground state is in some doubt; see the notes after the results.", "structure": {"cell": {"a": 7.884, "b": 4.452, "c": 8.247, "beta": 108}, "sites": [["Rb", "1a", 0, 0, 0], ["Rb", "1e", 0.5, 0.5, 0], ["Ba", "1f", 0, 0.5, 0.5], ["U", "1g", 0.5, 0, 0.5], ["Se", "2m", 0.2759, 0, 0.706], ["Se", "2n", 0.2926, 0.5, 0.3002]], "relaxed_in": "r²SCAN+rVV10", "starting_structure": "a calculated one from the Alexandria database"}, "values": {"band_gap_eV": 2.24, "gap_type": "indirect", "valence_top_at": "Γ", "conduction_bottom_at": "zone-boundary point k = (0, 0.5, 0.5)", "least_direct_gap_eV": 2.52, "least_direct_gap_at": "zone-boundary point k = (0, 0.5, 0)", "band_gap_with_spin_orbit_eV": null}, "ground_state": {"method": "r²SCAN+rVV10", "program": "dft", "energy_above_hull_meV_per_atom": 11, "band_gap_eV": 0.54, "band_gap_with_spin_orbit_eV": 0.49, "magnetic_order": "ferromagnetic", "kind_of_order_is_decided_in_this_method": false}, "notes_on_the_results": {"notes": ["Both edges belong to the majority spin.", "The remaining notes are on the crystal's structure and ground state.", "The magnetic order is undecided, since the lowest states are too close to rank with confidence."]}, "run_times": {"this_property": ["HSE06 single point with band energies, 2 runs (8 atoms, 45 k-points, bands at 7 k-points, spin-polarised): 10 to 12 min each on 16 vCPUs (Intel Xeon).", "PBEsol+U single point, 2 runs (8 atoms, 12 k-points, spin-polarised): 9 to 22 s each on 4 vCPUs (Intel Xeon).", "PBEsol+U search for the lowest filling of the orbitals (8 atoms, 12 k-points, spin-polarised, light settings): 88 s on 4 vCPUs (Intel Xeon).", "Together these used 5.9 vCPU-hours."]}}